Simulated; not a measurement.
{"formula": "Cs2NaFeCl6", "space_group": "Fm-3m", "property": "relaxed structure and ground state", "method": {"name": "B3LYP", "program": "dft", "in_general": "The crystal is relaxed with density functional theory in a plane-wave PAW code, using B3LYP, a hybrid functional that was fitted to molecules, with a fifth of exact exchange, with spin. DFT starts from a learned potential's guess (PET-MAD or PET-OMat) where that lies near the starting structure, and from the starting structure too where the guess goes far. A few collinear magnetic orders are tried wherever a moment survives, and the relaxation keeps the starting symmetry unless such an order lowers it. All this is at 0 K, for perfectly ordered crystals, without zero-point energy, spin–orbit coupling, a Hubbard U or long-range dispersion forces. Here r²SCAN relaxes each crystal first and searches its magnetic orders. B3LYP then relaxes it again on a coarser k-mesh, and its energy is corrected to the usual mesh by the change that r²SCAN shows between the two. In HSE06, where we tested it, that leaves an error of about 2 meV per atom in an insulator, and up to 20 in a metal. Where both functionals give a crystal no moments and a gap of over 0.15 eV, and r²SCAN shows that the coarser mesh displaces its structure, that is corrected in the same way."}, "values": {"volume_Å3_per_atom": 29.78, "density_g_per_cm3": 3.11, "formation_energy_eV_per_atom": -1.767, "band_gap_eV": 3.15, "least_direct_gap_eV": 3.15, "magnetic_order": "antiferromagnetic", "net_spin_moment_μB_per_formula_unit": 0.0, "largest_atomic_spin_moment_μB": 4.07}, "structure": {"cell": {"a": 10.6}, "sites": [["Cs", "8c", 0.25, 0.25, 0.25], ["Na", "4a", 0, 0, 0], ["Fe", "4b", 0.5, 0.5, 0.5], ["Cl", "24e", 0.2705, 0, 0]], "relaxed_in": "B3LYP", "starting_structure": "a measured one from the Crystallography Open Database", "before_relaxation": {"space_group": "Fm-3m", "cell": {"a": 10.34}, "sites": [["Cs", "8c", 0.25, 0.25, 0.25], ["Na", "4a", 0, 0, 0], ["Fe", "4b", 0.5, 0.5, 0.5], ["Cl", "24e", 0.2696, 0, 0]]}}, "measured": ["Measured at 300 K: a = 10.340 Å (Wei et al., Journal of Materials Chemistry C, 2017; COD 7236989). The relaxed volume is 7.7% larger. In the measured cell, the relaxed fractional coordinates put every atom within 0.01 Å of its measured place."], "notes_on_the_results": {"notes": ["Relaxed Cs₂NaFeCl₆: space group Fm-3m, 10 atoms in the primitive cell, 29.78 Å³ per atom, 3.11 g/cm³", "Neighbours: Cs has 12 Cl at 3.75 Å [CsCl₁₂ cuboctahedron]. Na has 6 Cl at 2.87 Å [NaCl₆ octahedron]. Fe has 6 Cl at 2.43 Å [FeCl₆ octahedron]. Cl has 1 Fe at 2.43 Å, 1 Na at 2.87 Å and 4 Cs at 3.75 Å.", "Formation energy: −1.767 eV per atom, from bcc Cs (space group Im-3m), bcc Na (space group Im-3m), ferromagnetic bcc Fe (space group Im-3m) and Cl₂ molecules.", "Magnetism: antiferromagnetic, with no net moment. Spins are opposed in 2/3 of the Fe–Fe pairs at 7.50 Å and in none at 10.60 Å. The spins form alternating (100) layers, 5.3 Å apart. The moments within atomic spheres, whose radii are about 0.4 of each atom's shortest bond and so grow with it, are Fe ±4.07, Cl ±0.10 μB. r²SCAN searched the magnetic orders from four collinear starts, and its best with opposed spins was then relaxed in B3LYP, as were parallel spins. In B3LYP it lies 3.9 meV per Fe below them. In r²SCAN itself, the best order with opposed spins lies 6.0 meV per Fe below parallel spins.", "r²SCAN had relaxed the crystal to 27.83 Å³ per atom.", "Band gap (B3LYP): 3.15 eV, direct. That is in the zone of the magnetic cell, which is twice as large as the crystal's primitive cell and folds its bands. On this structure r²SCAN's gap is 1.72 eV, and direct."]}, "run_times": {"this_calculation": ["r²SCAN single point, 11 runs: from 5 s (10 atoms, 3×3×3 k-mesh, light settings) to 18 s (10 atoms, 5×5×5 k-mesh, spin-polarised) on 4 vCPUs, summing to 1.9 min.", "r²SCAN single point, 2 runs (20 atoms, spin-polarised): 7 s (64 k-points) and 19 s (108 k-points) on 16 vCPUs.", "r²SCAN relaxation (10 atoms, 3×3×3 k-mesh, spin-polarised, 5 steps): 13 s on 4 vCPUs (Intel Xeon).", "B3LYP single point, 2 runs (spin-polarised): 26 s (10 atoms, 32 k-points) and 98 s (20 atoms, 16 k-points) on 16 vCPUs (Intel Xeon).", "PBEsol+U single point, 2 runs (spin-polarised): 7 s (10 atoms, 2×2×2 k-mesh) and 13 s (20 atoms, 4 k-points) on 4 vCPUs (Intel Xeon).", "B3LYP single point, 2 runs (spin-polarised): 41 s (10 atoms, 32 k-points) and 3.7 min (20 atoms, 16 k-points) on 16 vCPUs.", "B3LYP relaxation, 2 runs (spin-polarised, 5 steps): 47 s (10 atoms, 32 k-points) and 4.8 min (20 atoms, 16 k-points) on 16 vCPUs.", "r²SCAN single point with band energies, 2 runs (20 atoms, 64 k-points, spin-polarised): 11 s (bands at 27 k-points) and 17 s (bands at 29 k-points) on 16 vCPUs.", "B3LYP single point with band energies (20 atoms, 18 k-points, bands at 2 k-points, spin-polarised): 66 s on 16 vCPUs (Intel Xeon).", "Together these used 3.9 vCPU-hours."]}}